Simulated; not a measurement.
{"formula": "Zr2Pd2Al", "space_group": "P4/mbm", "property": "optical response and colour of a metal", "method": {"name": "r²SCAN", "program": "dft", "known_error": "In our tests on 21 metals, its reflectance near 633 nm missed the measured one by 4 percentage points in the median, but by 19 to 28 in copper, TiN and AuAl₂, and in an earlier test by 38 in VN."}, "notes": ["The spectrum is that of independent particles, without local fields or spin–orbit coupling. The free electrons' damping isn't calculated, but taken as 0.1 eV. The transitions between bands are smeared by 0.1 eV, and their lifetimes, which would smooth peaks and dips, are left out.", "A reflectance is a flat surface's at normal incidence, and the colour is that of its mirror reflection in daylight. They and ε are means over polarisations. The film is free-standing and has that mean ε, and the sunlight is AM1.5G. The sphere is far smaller than the wavelength, and a value for a range is a mean over photon energy.", "The lowest plasmon is taken as the first energy at which ε₁ rises through zero with an ε₂ under 2, or under 5 if that zero is sharp. The strongest peak of energy loss can lie far higher. Over 8 eV ε₁ often grazes zero, so the plasmon can be many eV wide, and another zero could have counted. Its energy hasn't been tested against measurement."], "values": {"unscreened_plasma_energy_of_free_electrons_eV": 3.73, "least_unscreened_plasma_energy_over_polarisations_eV": 2.75, "polarisation_of_plasmon_and_onset": "along c", "lowest_plasmon_eV": 14.4, "interband_onset_eV": null, "reflectance_percent": {"450 nm": 55, "550 nm": 54, "633 nm": 56, "650 nm": 57}, "permittivity_at_633_nm": {"ε1": 0.97, "ε2": 21}, "interband_ε2": {"0.5 eV": 59, "0.75 eV": 33, "1 eV": 38, "1.25 eV": 38, "1.5 eV": 27, "2 eV": 21, "3 eV": 15, "5 eV": 9.2}, "colour_CIELAB": {"L*": 79, "a*": 0, "b*": -1, "C*": 1}, "sunlight_absorbed_by_an_opaque_piece_percent": 41, "daylight_through_a_10_nm_film_percent": 20, "width_of_hyperbolic_range_eV": 0.0, "absorption_of_a_small_sphere_in_water_um2_per_um3": {"400 to 700 nm": 14, "700 to 1350 nm": 4.3}, "mean_interband_ε2_from_800_to_2500_nm": 37}, "structure": {"cell": {"a": 7.348, "c": 3.435}, "sites": [["Zr", "4g", 0.1734, 0.6734, 0], ["Pd", "4h", 0.3695, 0.8695, 0.5], ["Al", "2b", 0, 0, 0.5]], "relaxed_in": "r²SCAN", "starting_structure": "a calculated one from the Alexandria database"}, "ground_state": {"method": "r²SCAN", "program": "dft", "energy_above_hull_meV_per_atom": 57, "magnetic_order": "none"}, "notes_on_the_results": {"notes": ["The free electrons' plasma energy is 3.73 eV (2.8 across c and 5.2 along c). The plasmon is given for light polarised along c, where the crystal conducts best. That polarisation's ε₁ first rises through zero at 2.11 eV, but with an ε₂ of 12 that is too damped to count as a plasmon. The lowest zero that is sharp, or has little loss, is the plasmon at 14.40 eV.", "For light polarised along c, the ε₂ of the transitions between bands is already over 1 at 0.3 eV, the lowest energy that is looked at, so no onset is given. A clear window, in which it stays under 1 just above the plasmon, is looked for only where the plasmon lies under 5 eV.", "At 633 nm, by axis, ε is 5.0 + 25i across c and −7.1 + 13i along c. Depending on the polarisation, it reflects 55% across c and 60% along c, a contrast of 6 points by the unrounded values.", "The absorption of a small sphere of it in water has no strong, clear peak between 0.5 and 5 eV, but rises to 51 μm² per μm³ by 5 eV. The sphere's plasmon needs ε₁ near −3.5 and a small ε₂.", "From 0.65 eV to 1.43 eV, ε₁ is negative for one polarisation and positive for another, and that is the widest of several such stretches. But to count as hyperbolic it has to be larger in size than ε₂ in both, and no such range is 0.05 eV wide. Within that stretch it comes nearest at 0.80 eV, where ε is 15 + 35i across c and −17 + 39i along c."]}, "run_times": {"this_property": ["r²SCAN single point with independent-particle optics (10 atoms, 350 k-points, 175-point k-mesh for the optics, 161 bands, k·p interpolation between the k-points): 2.1 min on 4 vCPUs (Intel Xeon)."]}}